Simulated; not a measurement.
{"material": "amorphous AlN", "defect": "As in place of Al", "method": "These results are calculated by density functional theory, in the hybrid HSE06 unless a key names another functional. The film is modelled by 6 periodic cells, with no surface, which were chosen from 12 for a low energy and a wide gap. First the learned potential PET-MAD-S 1.6 quenched them from the melt at about 100 K/ps, with springs to keep hot anions from pairing. r²SCAN then aged each by keeping whichever of over 100 local disturbances lowered it, and r²SCAN+rVV10 relaxed it to zero stress. Plain r²SCAN then relaxed its atoms once more. Each site is a random Al atom of a cell. The film only relaxes about the defect, and isn't melted or annealed with it, so an impurity that was there during growth may be bonded otherwise. Our plane-wave PAW DFT code relaxed each charge at fixed volume and spin, first in r²SCAN (500 eV) from distorted starts and from the neighbouring charges' structures, and then in HSE06 (450 eV) from the best of those, at the k-point (¼, ¼, ¼), with Γ too for the band edges. Spin–orbit coupling and zero-point motion are left out. Charged cells have Kumagai and Oba's correction, and vertical levels that of Gake et al., both in our own code, with the film's dielectric constants from perturbation theory in r²SCAN, at Γ in one to three of its cells.", "known_error": "In our tests, mostly on vacancies, H and main-group guests in oxides and nitrides, a site's thermodynamic level in HSE06 moved by 0.05 eV in VASP at the same structures (root mean square), by 0.2 in a cell four times as large, and by 0.2 with 60% more starts, which moved a mean of six sites by 0.1. Most hardly moved, and a few by 1 eV or more. Those starts moved HSE06's vertical levels by 0.4 eV, and formation energies in both HSE06 and r²SCAN by 0.2, apart from two sites in Si₃N₄. Where we compared them, HSE06's gaps of such cells lay from about 1.5 eV under measured ones (SiO₂ and AlN) to about 1 over (Nb₂O₅), so whether a level near an edge is in a real film's gap isn't settled.", "check_against_measurements": "We found no measured level of an identified defect in an amorphous nitride. In HSE06, eleven vertical levels in amorphous oxides were 0.9 eV from measured absorption, photoemission and detrapping energies (root mean square), which misses our bar of 0.6, though an absorption also has the attraction that these leave out. The error in a change was 1.2 eV, against 2.1 for predicting none. HSE06's thermodynamic levels in two silicate glasses failed against redox potentials in melts: under 80% of pairs were in order, and changes were worse than predicting none. A melt compensates each charge and these cells don't, and the errors follow the defect's charge, by about 1 eV for each unit.", "definitions": "A level is the Fermi level at which two relaxed charges are equal in energy, whatever barrier lies between them. A vertical level keeps the atoms of its first charge, and has no attraction between electron and hole. Each method's edges are its own highest filled and lowest empty levels of the same cell with nothing added. They can be tail states, and they and the film's own traps can lie on the miscoordinated atoms that a fast quench leaves. U is the level at which a charge gains an electron less that at which it loses one. It is given only at sites where every carrier is on or beside the defect, and the spin on the As changes in both steps with no bond between anions made or broken, so its mean needn't be the difference of the mean levels. A carrier counts as spread if under about half of it lies in a sphere of 15 atoms' volume. So small a cell can't hold a shallow, hydrogen-like state. A state with no unpaired electron is spin-restricted. Each method has its own state of each charge, which is the lowest that it found, except that one with a spread carrier has to be 0.7 eV lower to count, and one with a carrier trapped elsewhere 0.5 eV. Charges that weren't tried can be lower, as the film itself can trap further carriers. A bond is any contact within 0.45 Å of the covalent radii's sum that no third atom bridges at over 80°. Formation energies have the Fermi level at the method's own valence edge, and exchange atoms with black As and fcc Al. They leave out what the glass itself gained, where undoing the defect shows a gain. If the As held all the change, its formal valence would be the charge plus 3. An atom's spin or share is that in its Voronoi cell.", "charges_tried": ["+2", "+1", "0", "−1"], "site": "2 of 6", "place_angstrom": [8.23, 5.8, 2.76], "bonds_of_the_Al_that_was_there_in_r2scan": "N at 1.85, N at 1.86, N at 1.87, N at 2.07 Å", "the_host_cells_atoms_by_number_of_bonds_in_r2scan": {"Al": {"4": 53, "5": 1}, "N": {"3": 3, "4": 47, "5": 4}}, "structure_before_relaxing_made_from_the_r2scan_host": {"lattice_angstrom": [[10.742, 0.172, 0.075], [0.171, 10.471, 0.019], [0.075, 0.019, 10.5]], "positions_angstrom": {"Al1": [9.69, 9.72, 7.01], "Al2": [7.96, 9.55, 8.85], "Al3": [1.44, 8.72, 1.85], "Al4": [10.16, 3.33, 4.6], "Al5": [1.28, 1.57, 2.38], "Al6": [2.78, 4.2, 3.59], "Al7": [6.83, 9.28, 5.99], "Al8": [10.4, 0.65, 5.07], "Al9": [3.72, 4.51, 6.25], "Al10": [6.94, 7.58, 0.32], "Al11": [4.84, 2.05, 5.24], "Al12": [8.0, 5.12, 9.97], "Al13": [9.15, 7.67, 5.15], "Al14": [3.3, 7.26, 6.69], "Al15": [6.4, 3.87, 7.47], "Al16": [6.17, 9.57, 2.76], "Al17": [10.28, 2.61, 10.4], "Al18": [5.05, 0.64, 0.09], "Al19": [1.23, 2.84, 7.43], "Al20": [0.98, 8.17, 5.29], "Al21": [10.29, 7.04, 7.98], "Al22": [7.89, 0.33, 0.85], "Al23": [9.66, 4.16, 7.92], "Al24": [7.35, 6.65, 7.87], "Al25": [6.03, 6.6, 5.17], "Al26": [0.75, 3.98, 2.06], "Al27": [9.0, 8.18, 1.91], "Al28": [2.38, 1.64, 5.2], "Al29": [8.74, 3.0, 1.98], "Al30": [2.7, 0.1, 10.37], "Al31": [10.61, 9.78, 9.91], "Al32": [7.98, 2.14, 9.49], "Al33": [5.94, 2.25, 2.35], "Al34": [1.61, 10.34, 7.5], "Al35": [5.25, 5.43, 2.08], "Al36": [3.67, 3.27, 0.72], "Al37": [10.5, 6.81, 0.25], "Al38": [5.08, 8.67, 8.66], "Al39": [6.81, 4.18, 4.36], "Al40": [0.39, 6.34, 3.15], "Al41": [6.09, 0.75, 7.74], "Al42": [3.8, 10.45, 2.84], "Al43": [4.26, 8.19, 0.99], "Al44": [1.86, 4.78, 9.13], "Al45": [0.87, 5.23, 5.67], "Al46": [8.82, 1.64, 6.78], "Al47": [7.56, 1.15, 4.05], "Al48": [3.49, 7.35, 3.75], "Al49": [4.03, 9.53, 5.79], "Al50": [2.53, 5.95, 1.22], "Al51": [3.65, 2.29, 8.17], "Al52": [4.74, 5.85, 9.6], "Al53": [2.29, 7.85, 9.4], "N54": [0.79, 4.61, 3.87], "N55": [3.53, 5.72, 2.81], "N56": [0.39, 3.41, 9.02], "N57": [9.34, 7.14, 3.39], "N58": [7.48, 7.48, 6.11], "N59": [5.32, 9.75, 7.14], "N60": [4.55, 7.74, 5.32], "N61": [1.57, 7.81, 3.53], "N62": [0.93, 6.51, 9.1], "N63": [2.83, 3.93, 7.79], "N64": [2.39, 3.09, 2.1], "N65": [3.68, 1.76, 9.99], "N66": [10.7, 3.88, 6.39], "N67": [8.13, 2.98, 7.82], "N68": [7.93, 10.48, 7.16], "N69": [1.64, 9.71, 9.27], "N70": [3.88, 7.24, 8.48], "N71": [10.51, 8.65, 0.97], "N72": [5.34, 3.69, 1.46], "N73": [2.52, 7.71, 0.72], "N74": [2.37, 1.4, 7.1], "N75": [3.26, 4.91, 10.36], "N76": [5.11, 0.66, 1.93], "N77": [10.51, 0.79, 7.04], "N78": [9.68, 8.77, 8.57], "N79": [5.3, 2.29, 7.2], "N80": [2.29, 8.91, 6.43], "N81": [6.5, 5.85, 3.45], "N82": [7.02, 9.94, 4.32], "N83": [5.84, 4.86, 5.97], "N84": [10.11, 9.33, 5.25], "N85": [6.37, 5.2, 8.84], "N86": [0.86, 1.57, 4.19], "N87": [4.47, 8.69, 2.73], "N88": [8.46, 3.47, 0.13], "N89": [6.22, 2.47, 4.19], "N90": [2.58, 5.88, 5.79], "N91": [8.96, 5.8, 8.41], "N92": [6.87, 8.1, 9.02], "N93": [9.37, 0.86, 10.11], "N94": [3.4, 3.2, 4.99], "N95": [10.62, 6.93, 6.13], "N96": [10.56, 2.64, 1.69], "N97": [3.75, 0.51, 4.64], "N98": [8.46, 6.46, 0.81], "N99": [8.97, 1.82, 4.99], "N100": [5.36, 6.72, 0.66], "N101": [0.66, 5.66, 1.41], "N102": [6.74, 0.72, 9.64], "N103": [7.73, 1.5, 2.19], "N104": [7.48, 9.09, 1.38], "N105": [2.2, 10.48, 1.74], "N106": [8.65, 4.13, 3.47], "N107": [4.48, 9.54, 10.19], "As108": [8.23, 5.8, 2.76]}}, "gap_in_hse06_ev": 3.49, "gap_in_r2scan_ev": 2.74, "levels": [{"charges": "+2/+1", "above_valence_edge_in_hse06_ev": 1.81, "below_conduction_edge_in_hse06_ev": 1.68, "above_valence_edge_in_r2scan_ev": 1.0}, {"charges": "+1/0", "above_valence_edge_in_hse06_ev": 1.0, "below_conduction_edge_in_hse06_ev": 2.48, "above_valence_edge_in_r2scan_ev": 0.49}, {"charges": "0/−1", "above_valence_edge_in_hse06_ev": 3.58, "below_conduction_edge_in_hse06_ev": -0.09, "above_valence_edge_in_r2scan_ev": 2.89, "notes_on_hse06": ["Here it lies above the conduction edge, so charge −1 is at best metastable."]}, {"charges": "+2/0", "above_valence_edge_in_hse06_ev": 1.4, "below_conduction_edge_in_hse06_ev": 2.08, "above_valence_edge_in_r2scan_ev": 0.74}], "vertical_levels": [{"from_charge": "+1", "to_charge": "+2", "above_valence_edge_in_hse06_ev": -0.38, "below_conduction_edge_in_hse06_ev": 3.86, "notes_on_hse06": ["Here it lies within the valence band."]}, {"from_charge": "+1", "to_charge": "0", "above_valence_edge_in_hse06_ev": 2.1, "below_conduction_edge_in_hse06_ev": 1.39}, {"from_charge": "0", "to_charge": "+1", "above_valence_edge_in_hse06_ev": 0.07, "below_conduction_edge_in_hse06_ev": 3.42}, {"from_charge": "−1", "to_charge": "0", "above_valence_edge_in_hse06_ev": 2.48, "below_conduction_edge_in_hse06_ev": 1.0}], "u_by_charge_in_hse06_ev": {"+1": -0.8, "0": 2.57}, "states_in_hse06": [{"charge": "+2", "unpaired_electrons": 0, "lowest_of_the_charges_tried_at_fermi_levels": "below 1.40 eV", "formation_energy_in_r2scan_ev": 2.66, "correction_included_in_hse06_ev": 0.9, "bonds_of_the_added_As": "N at 1.77, N at 1.80, N at 1.82, N at 1.84 Å", "unpaired_electrons_tried_in_either_method": [0], "starts": {"HSE06": 1, "r²SCAN": 11}, "largest_force_ev_per_angstrom": 0.046, "relaxed_positions_of_atoms_that_moved_over_0.15_angstrom": {"Al4": [10.36, 3.24, 4.67], "Al10": [6.8, 7.61, 0.35], "Al27": [8.99, 8.1, 1.77], "Al37": [11.26, 7.13, 0.29], "Al53": [2.42, 7.97, 9.25], "N62": [1.09, 6.58, 8.99], "N73": [2.37, 7.67, 0.67], "N98": [8.17, 6.37, 0.99], "N106": [8.47, 4.19, 3.35]}}, {"charge": "+1", "unpaired_electrons": 1, "carriers": "on or beside the defect", "formation_energy_in_r2scan_ev": 3.67, "correction_included_in_hse06_ev": 0.3, "bonds_of_the_added_As": "N at 1.83, N at 1.84, N at 1.85 Å", "atoms_with_most_spin": [{"atom": "N98", "spin": 0.35, "from_the_added_atom_angstrom": 2.5, "bonds": "Al at 1.93, Al at 1.97, Al at 2.03, Al at 2.03 Å"}, {"atom": "As108", "spin": 0.28}, {"atom": "N106", "spin": 0.16, "from_the_added_atom_angstrom": 1.8, "bonds": "As at 1.83, Al at 1.98, Al at 2.05, Al at 2.12 Å"}], "unpaired_electrons_tried_in_either_method": [1], "starts": {"HSE06": 1, "r²SCAN": 18}, "largest_force_ev_per_angstrom": 0.039, "relaxed_positions_of_atoms_that_moved_over_0.15_angstrom": {"Al39": [6.73, 4.12, 4.47], "N98": [8.57, 6.63, 0.54], "N106": [8.59, 4.09, 3.61]}}, {"charge": "0", "unpaired_electrons": 0, "carriers": "on or beside the defect", "lowest_of_the_charges_tried_at_fermi_levels": "above 1.40 eV", "formation_energy_in_r2scan_ev": 4.15, "bonds_of_the_added_As": "N at 1.85, N at 1.87, N at 1.91 Å", "other_minima": [{"uncorrected_energy_over_this_in_hse06_ev": 0.09, "unpaired_electrons": 0}], "unpaired_electrons_tried_in_either_method": [0, 2], "starts": {"HSE06": 2, "r²SCAN": 21}, "largest_force_ev_per_angstrom": 0.01, "relaxed_positions_of_atoms_that_moved_over_0.15_angstrom": {"Al27": [8.98, 8.09, 1.77], "Al39": [6.75, 4.11, 4.54], "N98": [8.63, 6.75, 0.38], "N106": [8.59, 4.07, 3.82], "As108": [8.19, 5.55, 2.79]}}, {"charge": "−1", "unpaired_electrons": 1, "carriers": "on or beside the defect", "formation_energy_in_r2scan_ev": 7.05, "correction_included_in_hse06_ev": 0.08, "bonds_of_the_added_As": "N at 1.82, N at 1.91, N at 2.16, Al at 2.55 Å", "atoms_with_most_spin": [{"atom": "As108", "spin": 0.26}, {"atom": "Al29", "spin": 0.24, "from_the_added_atom_angstrom": 2.6, "bonds": "N at 1.82, N at 1.87, N at 1.91, As at 2.55 Å"}, {"atom": "N57", "spin": 0.17, "from_the_added_atom_angstrom": 2.2, "bonds": "Al at 1.83, Al at 1.83, Al at 1.88, As at 2.16 Å"}], "other_minima": [{"uncorrected_energy_over_this_in_hse06_ev": -0.23, "unpaired_electrons": 1, "carriers": "some trapped elsewhere in the film"}], "unpaired_electrons_tried_in_either_method": [1], "starts": {"HSE06": 2, "r²SCAN": 18}, "largest_force_ev_per_angstrom": 0.047, "relaxed_positions_of_atoms_that_moved_over_0.15_angstrom": {"Al4": [10.11, 3.36, 4.79], "Al27": [8.96, 8.04, 1.83], "Al29": [8.58, 3.08, 1.8], "Al39": [6.76, 4.14, 4.68], "N81": [6.52, 5.68, 3.5], "N83": [5.7, 4.89, 6.08], "N98": [8.59, 6.65, 0.48], "N106": [8.6, 4.5, 4.67], "As108": [8.34, 5.29, 3.06]}}]}